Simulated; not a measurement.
{"formula": "La3TaO7", "space_group": "Cmmm", "property": "effective masses", "method": {"name": "r²SCAN without spin–orbit coupling or phonons, as the bare bands' conductivity masses, averaged over each edge's carriers at 300 K", "program": "The DFT code and BoltzTraP2 26.3.1", "known_error": "In our tests against HSE06 with spin–orbit coupling, r²SCAN's mean masses were 8% off for the electrons of 12 semiconductors and 13% off for the holes of nine, which were mostly too light."}, "notes": ["A carrier's mass is the harmonic mean over directions.", "The distance to the next band is the least at one k-point, among the states within 0.1 eV of the edge.", "Spin–orbit coupling on its heavy atoms can change the masses markedly.", "Coordinates of k are in the reciprocal axes of the conventional cell.", "The remaining notes are on the crystal's structure and ground state.", "In a wide-gap oxide of Ti, V, Nb, Ta, Mo or W, the gap in r²SCAN is typically 0 to 15% below the measured edge of absorption, by our tests.", "With spin–orbit coupling a gap in r²SCAN is usually too narrow, so it needn't be nearer the real one than the gap without."], "caution": "Some of these results are doubtful; see the notes after them.", "structure": {"cell": {"a": 7.689, "b": 11.12, "c": 3.957}, "sites": [["La", "2a", 0, 0, 0], ["La", "4f", 0.25, 0.25, 0.5], ["Ta", "2b", 0.5, 0, 0], ["O", "2c", 0.5, 0, 0.5], ["O", "4j", 0, 0.1301, 0.5], ["O", "8p", 0.1905, 0.377, 0]], "relaxed_in": "r²SCAN", "starting_structure": "a calculated one from the Alexandria database"}, "values": {"electron_mass_mₑ": 1.1, "electron_masses_by_direction_mₑ": {"along c": 0.45, "along b": 3.0, "along a": 4.3}, "electron_density_of_states_mass_mₑ": 3.4, "effective_density_of_conduction_states_at_300_K_per_cm3": 1.6e+20, "conduction_bottom_at": "zone-boundary point k = (0.5, 0.5, 0)", "distance_to_the_next_conduction_band_eV": 0.1, "hole_mass_mₑ": 1.9, "hole_masses_by_direction_mₑ": {"along c": 1.2, "along a": 2.3, "along b": 3.6}, "hole_density_of_states_mass_mₑ": 5.8, "effective_density_of_valence_states_at_300_K_per_cm3": 3.5e+20, "valence_top_at": "zone-boundary point k = (0, 1, 0)", "distance_to_the_next_valence_band_eV": 0.01}, "ground_state": {"method": "r²SCAN", "program": "dft", "energy_above_hull_meV_per_atom": 25, "magnetic_order": "none"}, "notes_on_the_results": {"notes": ["With spin–orbit coupling the conduction bottom is at Γ, so the electrons' masses may differ from these.", "The remaining notes are on the crystal's structure and ground state.", "The crystal lies 25 meV per atom above another structure of this formula, one from the Materials Project in space group Cmcm."]}, "run_times": {"this_property": ["r²SCAN single point with band energies, 2 runs (11 atoms, 54 k-points): 8 s (bands at 65 k-points) and 16 s (bands at 102 k-points) on 4 vCPUs (AMD EPYC).", "r²SCAN single point with band energies, 4 runs (11 atoms, 54 k-points): from 8 s (bands at 253 k-points) to 11 s (bands at 320 k-points) on 16 vCPUs (AMD EPYC), summing to 39 s.", "BoltzTraP2, band interpolation and Boltzmann transport (11 atoms, 9 bands, 670 irreducible k-points): 35 s on 4 vCPUs (AMD EPYC).", "Together these used 14 vCPU-minutes."]}}